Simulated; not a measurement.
{"formula": "CuInHfS3", "space_group": "P2_1/m", "property": "electric field gradients and quadrupole couplings", "method": {"name": "r²SCAN", "program": "dft", "known_error": "In our tests on 74 crystals, 83 quadrupole couplings of various elements lay typically 10% from the measured ones, and within 25% four times in five, though small ones can be far off."}, "notes": ["The gradients are for atoms at rest. Vzz is the tensor's principal value of largest size. A coupling is the size of eQVzz/h, for the isotope's tabulated quadrupole moment Q (Stone, IAEA, INDC(NDS)-0833, 2021). A site's number counts its element's sites in the structure's order.", "Spin–orbit coupling is left out, which can move the gradients at and beside In and Hf. In our tests it moved some heavy elements' by next to nothing, and Bi's in Bi₂Se₃ by over half.", "The remaining notes are on the crystal's structure and ground state.", "r²SCAN puts Cu's and Ag's filled d levels too high, so such a compound's gap is typically 0.6 to 1.1 eV too narrow, and can close."], "caution": "Some of these results are doubtful; see the notes after them.", "structure": {"cell": {"a": 7.821, "b": 3.697, "c": 9.82, "beta": 112.63}, "sites": [["Cu", "2e", 0.0753, 0.25, 0.1013], ["In", "2e", 0.2786, 0.25, 0.8087], ["Hf", "2e", 0.6941, 0.25, 0.6623], ["S", "2e", 0.0834, 0.25, 0.3378], ["S", "2e", 0.5529, 0.25, 0.3741], ["S", "2e", 0.7597, 0.25, 0.9316]], "relaxed_in": "r²SCAN", "starting_structure": "a calculated one from the Open Quantum Materials Database"}, "values": {"sites": {"Cu": {"Vzz_1e21_V_per_m2": 1.59, "asymmetry": 0.05, "Vzz_axis": "at 28° to its shortest bond (to S)", "isotope": "63Cu", "quadrupole_coupling_size_MHz": 8.47, "highest_NQR_line_MHz": 4.23}, "In": {"Vzz_1e21_V_per_m2": 2.0, "asymmetry": 0.69, "isotope": "115In", "quadrupole_coupling_size_MHz": 37.4, "highest_NQR_line_MHz": 5.98}, "Hf": {"Vzz_1e21_V_per_m2": -6.08, "asymmetry": 0.73, "isotope": "177Hf", "quadrupole_coupling_size_MHz": 496, "highest_NQR_line_MHz": 100}, "S1": {"Vzz_1e21_V_per_m2": 3.28, "asymmetry": 0.03, "isotope": "33S", "quadrupole_coupling_size_MHz": 5.5, "highest_NQR_line_MHz": 2.75}, "S2": {"Vzz_1e21_V_per_m2": -1.49, "asymmetry": 0.01, "isotope": "33S", "quadrupole_coupling_size_MHz": 2.51, "highest_NQR_line_MHz": 1.25}, "S3": {"Vzz_1e21_V_per_m2": 3.48, "asymmetry": 0.94, "isotope": "33S", "quadrupole_coupling_size_MHz": 5.84, "highest_NQR_line_MHz": 3.32}}}, "ground_state": {"method": "r²SCAN", "program": "dft", "energy_above_hull_meV_per_atom": 58, "magnetic_order": "none"}, "notes_on_the_results": {"notes": ["By Löwdin's projections, Cu's d orbitals hold 9.74 electrons, and dxy + dx²−y² − (dxz + dyz)/2 − dz² is +0.04, with z along the axis of Vzz. These counts move charge from anions to cations, so they compare only between sites with like neighbours, and to about 0.03 electron. A positive imbalance makes Vzz more positive, but uneven p orbitals, which aren't counted, often outweigh it.", "Where the asymmetry is near 1, Vzz's sign and axis say little."]}, "run_times": {"this_property": ["r²SCAN single point with electric field gradients (12 atoms, 144 k-points): 19 s on 4 vCPUs (AMD EPYC).", "r²SCAN single point (12 atoms, 144 k-points): 27 s on 4 vCPUs (AMD EPYC).", "Together these used 3.1 vCPU-minutes."]}}